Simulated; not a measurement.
{"formula": "Mg2Hf3Ag2", "space_group": "Cmmm", "property": "electric field gradients and quadrupole couplings", "method": {"name": "r²SCAN", "program": "dft", "known_error": "In our tests on 74 crystals, 83 quadrupole couplings of various elements lay typically 10% from the measured ones, and within 25% four times in five, though small ones can be far off."}, "notes": ["The gradients are for atoms at rest. Vzz is the tensor's principal value of largest size. A coupling is the size of eQVzz/h, for the isotope's tabulated quadrupole moment Q (Stone, IAEA, INDC(NDS)-0833, 2021). A site's number counts its element's sites in the structure's order.", "Spin–orbit coupling is left out, which can move the gradients at and beside Hf. In our tests it moved some heavy elements' by next to nothing, and Bi's in Bi₂Se₃ by over half."], "caution": "Some of these results are doubtful; see the notes after them.", "structure": {"cell": {"a": 3.253, "b": 27.925, "c": 3.213}, "sites": [["Mg", "4i", 0, 0.2023, 0], ["Hf", "2c", 0.5, 0, 0.5], ["Hf", "4i", 0, 0.0749, 0], ["Ag", "4j", 0, 0.3578, 0.5]], "relaxed_in": "r²SCAN", "starting_structure": "a calculated one from the Alexandria database"}, "values": {"sites": {"Mg": {"Vzz_1e21_V_per_m2": -0.42, "asymmetry": 0.77, "Vzz_axis": "along a", "isotope": "25Mg", "quadrupole_coupling_size_MHz": 2.04, "highest_NQR_line_MHz": 0.559}, "Hf1": {"Vzz_1e21_V_per_m2": 8.93, "asymmetry": 0.3, "isotope": "177Hf", "quadrupole_coupling_size_MHz": 728, "highest_NQR_line_MHz": 155}, "Hf2": {"Vzz_1e21_V_per_m2": 8.56, "asymmetry": 0.21, "isotope": "177Hf", "quadrupole_coupling_size_MHz": 697, "highest_NQR_line_MHz": 149}, "Ag": {"Vzz_1e21_V_per_m2": 1.3, "asymmetry": 0.64}}}, "ground_state": {"method": "r²SCAN", "program": "dft", "energy_above_hull_meV_per_atom": 91, "magnetic_order": "none"}, "notes_on_the_results": {"notes": ["At Hf1, Hf2 and Ag, a coarser mesh of k-points may change the gradient by up to a quarter, or by 0.04 × 10²¹ V/m² where it is small."]}, "run_times": {"this_property": ["r²SCAN single point with electric field gradients, 2 runs (7 atoms): 14 s (1,260 k-points) and 28 s (2,592 k-points) on 16 vCPUs (AMD EPYC)."]}}